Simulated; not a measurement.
{"formula": "Ca8IrSn2", "space_group": "C2/m", "property": "orbital make-up of the electronic states", "method": {"name": "r²SCAN, with Löwdin's projections of the states", "program": "our DFT code", "known_error": "In our tests on 61 crystals, our DFT code and VASP agreed within 0.05 eV on a centre and 1 point on a share nine times in ten, but another choice of orbitals often changes a share by 10 to 60% of itself, and typically moves a centre by 0.1 eV, or by 0.3 for an early metal's d and 0.7 for a metal's p."}, "notes": ["Our DFT code projects the states on free atoms' orbitals, made orthogonal by Löwdin's method, and our own script averages over energy, so counts and shares are approximate.", "A shell's centre is the mean energy of the middle 80% of its filled states, over all its element's atoms, and its marks are the means around their 10% and 90% points. Its count includes its share of the bonds, so a formally empty shell has one too.", "Energies are from the Fermi level, and states are counted down to −12 eV, or −17 for Sn 5s and Sn 5p. A shell may have gaps between its marks, so its centre is a mean and needn't be a level. Weight in a distant band can pull a mark far out, and the centre too.", "Densities of states are of both spins, and are converged to about 5%, except beside narrow peaks and in dips. Those at the Fermi level are averaged over about 0.1 eV, so beside a steep edge they take in its tail.", "The rest of the states lies in shells that aren't named, such as most elements' outer s, or in no orbital, as between the atoms. Most metals' empty p shells aren't projected on, so their neighbours' counts and shares take in part of that weight.", "The empty d shell of Ca is projected on for the shares, and not for the counts.", "The d shell of Ca is wide enough to take in part of the neighbours' states, so its weight at the Fermi level can be too high.", "These states are calculated without spin–orbit coupling, which would split Ir 5d and Sn 5p."], "structure": {"cell": {"a": 18.746, "b": 5.304, "c": 7.148, "beta": 109.24}, "sites": [["Ca", "4i", 0.0954, 0, 0.4124], ["Ca", "4i", 0.1448, 0, 0.9377], ["Ca", "4i", 0.2953, 0, 0.7239], ["Ca", "4i", 0.4806, 0, 0.2027], ["Ir", "2a", 0, 0, 0], ["Sn", "4i", 0.317, 0, 0.2957]], "relaxed_in": "r²SCAN", "starting_structure": "a calculated one from the Alexandria database"}, "values": {"filled_shells": {"Ir 5d": {"electrons_per_atom": 8.8, "centre_eV": -1.82, "lower_mark_eV": -2.1, "upper_mark_eV": -1.5}, "Sn 5s": {"electrons_per_atom": 1.7, "centre_eV": -7.2, "lower_mark_eV": -7.5, "upper_mark_eV": -4.9}, "Sn 5p": {"electrons_per_atom": 4.5, "centre_eV": -1.76, "lower_mark_eV": -2.8, "upper_mark_eV": -0.7}}, "states_at_the_fermi_level_per_eV_per_atom": 0.47, "mean_states_per_eV_per_atom_in_ranges_from_the_fermi_level": {"−1.5 to 0 eV": 0.56, "−0.3 to 0 eV": 0.69, "0 to 0.3 eV": 0.26, "0 to 1.5 eV": 0.68}, "shares_at_the_fermi_level_percent": {"Ca 3d": 55, "Sn 5p": 10, "Ir 5d": 3, "the rest": 31}, "states_at_the_fermi_level_per_eV_per_atom_of_its_element": {"Ca 3d": 0.36, "Ir 5d": 0.17, "Sn 5s": 0.01, "Sn 5p": 0.25}}, "ground_state": {"method": "r²SCAN", "program": "our DFT code", "energy_above_hull_meV_per_atom": 53, "magnetic_order": "none"}, "notes_on_the_results": {"notes": ["Within 1.5 eV of the Fermi level the density of states, per eV and atom and averaged over about 0.1 eV, is highest (1.26) at +1.30 eV. Within 1.5 eV of the Fermi level it is lowest (0.038) at −0.95 eV."]}, "run_times": {"this_property": ["Our DFT code, r²SCAN single point with density of states, 2 runs (11 atoms, 294 k-points, 1,690-point k-mesh for the density of states): 69 to 84 s each on 16 vCPUs (AMD EPYC).", "Of these, the runs added for the analysis of the shells (methods run: r²SCAN) used 18 vCPU-minutes.", "Of these, the runs added for the analysis of the Fermi level (methods run: r²SCAN) used 22 vCPU-minutes.", "A calculation may also rest on runs that weren't added for it."]}}